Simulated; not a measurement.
{"formula": "SrAg2Se2", "space_group": "P-3m1", "property": "spin–orbit splittings at the band edges", "method": {"name": "r²SCAN with spin–orbit coupling", "program": "dft", "known_error": "In our tests on 11 semiconductors with no atom heavier than tellurium, r²SCAN's split-off energies were typically 5% under the measured ones (in Carrier and Wei, arXiv:cond-mat/0403409), while its gaps are usually too narrow, and its spin splittings have had only one test against measurement (Sakano et al., arXiv:1205.3005)."}, "notes": ["The bands, and so the gap, were made self-consistent with spin–orbit coupling, with no atom moved.", "The crystal has an inversion, which with time reversal keeps every level twofold, so no band's spins are split.", "The remaining notes are on the crystal's structure and ground state.", "r²SCAN+rVV10 puts Cu's and Ag's filled d levels too high, so such a compound's gap is typically 0.6 to 1.1 eV too narrow, and can close."], "values": {"r²SCAN_gap_without_the_coupling_eV": 1.03, "r²SCAN_gap_with_the_coupling_eV": 0.93, "valence_top_at": "Γ", "conduction_bottom_at": "Γ", "valence_split_off_energy_eV": 0.22, "valence_spin_splitting_meV": 0, "valence_spin_splitting_coefficient_α_eV_Å": 0, "conduction_spin_splitting_meV": 0, "conduction_spin_splitting_coefficient_α_eV_Å": 0}, "structure": {"cell": {"a": 4.41, "c": 7.231}, "sites": [["Ag", "2d", "1/3", "2/3", 0.3822], ["Sr", "1a", 0, 0, 0], ["Se", "2d", "1/3", "2/3", 0.76]], "relaxed_in": "r²SCAN+rVV10", "starting_structure": "a calculated one, made by putting other elements into a structure from the Materials Project or the Crystallography Open Database and relaxing it with the learned potential PET-OMat"}, "ground_state": {"method": "r²SCAN+rVV10", "program": "dft", "energy_above_hull_meV_per_atom": 12, "magnetic_order": "none"}, "notes_on_the_results": {"notes": ["Without the coupling, the valence edge at Γ has three levels within 136 meV. With it, the second pair of levels there lies 101 meV lower than the first, and the third 304 meV lower. That fits one threefold level which the crystal field has split, with a split-off energy of 225 meV, though the levels' orbitals weren't examined.", "Without the coupling, the conduction edge isn't a threefold level that lies clear of the other bands, so it gets no split-off energy."]}, "run_times": {"this_property": ["r²SCAN single point, 2 runs (5 atoms): 5 s (100 k-points) and 8 s (375 k-points) on 4 vCPUs (AMD EPYC).", "r²SCAN single point with band energies, 2 runs (5 atoms, 100 k-points): 6 s (bands at 3 k-points) and 12 s (bands at 68 k-points) on 4 vCPUs (AMD EPYC).", "r²SCAN+SOC single point with band energies (5 atoms, 100 k-points, with a search for the band edges over many further k-points): 8 s on 16 vCPUs (AMD EPYC).", "Together these used 4.2 vCPU-minutes."]}}